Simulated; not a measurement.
{"formula": "Ca8CdTl2", "space_group": "C2/m", "property": "plasma frequency and Fermi velocity", "method": {"name": "r²SCAN", "program": "The DFT code and BoltzTraP2 26.3.1", "known_error": "In our tests on 28 metals, its plasma frequencies missed the measured ones by 13% in the median and were mostly too high, most of all in the magnets Fe and FeSn, at 1.7 and 2.6 times the measured."}, "notes": ["BoltzTraP2 interpolated the bands from 1214 irreducible k-points. The sums over the Fermi surface are at 300 K, without spin–orbit coupling. The plasma frequency is Drude's, unscreened. All electrons are taken to have one mean free path λ, which isn't calculated. Correlations that make electrons heavier are left out.", "These are the figures of the magnetic order that is given, and can change much with that order."], "caution": "The crystal's structure or ground state is in some doubt; see the notes after the results.", "structure": {"cell": {"a": 19.056, "b": 5.413, "c": 7.618, "beta": 110.26}, "sites": [["Ca", "4i", 0.0985, 0, 0.452], ["Ca", "4i", 0.1677, 0, 0.9554], ["Ca", "4i", 0.3006, 0, 0.7005], ["Ca", "4i", 0.4722, 0, 0.2159], ["Cd", "2a", 0, 0, 0], ["Tl", "4i", 0.3196, 0, 0.3033]], "relaxed_in": "r²SCAN", "starting_structure": "a calculated one from the Open Quantum Materials Database"}, "values": {"plasma_frequency_eV": 1.75, "rms_fermi_velocity_1e5_m_per_s": 3.59, "resistivity_times_mean_free_path_1e-16_ohm_m2": 60.5, "lowest_plasma_frequency_eV": 1.2, "highest_plasma_frequency_eV": 2.1, "resistivity_times_mean_free_path_along_best_axis_1e-16_ohm_m2": 42.4, "resistivity_times_mean_free_path_along_worst_axis_1e-16_ohm_m2": 114, "spin_polarisation_of_current_percent": 30}, "ground_state": {"method": "r²SCAN", "program": "dft", "energy_above_hull_meV_per_atom": 0, "magnetic_order": "ferromagnetic"}, "notes_on_the_results": {"notes": ["The plasma frequency is 2.10 eV along b, 1.83 at 2° from c and 1.20 at 2° from the normal to the bc plane, with a root mean square of 1.75.", "The resistivity times λ is 42.4 × 10⁻¹⁶ Ω m² along b, 58.0 at 2° from c and 114 at 2° from the normal to the bc plane, with a harmonic mean of 60.5.", "The mean plasma frequency is 1.42 eV for the majority spin and 1.03 eV for the minority spin, which add in squares. In these sums the two spins have 0.19 and 0.11 states per eV and atom, with root-mean-square velocities of 3.64 and 3.52 × 10⁵ m/s. With one relaxation time, the current's spin polarisation is 30%, in favour of the majority spin.", "The remaining notes are on the crystal's structure and ground state.", "DFT often gives a metal weak moments that the real one lacks, so this one's may not be real."]}, "run_times": {"this_property": ["r²SCAN single point with band energies, 7 runs (11 atoms, 243 k-points, spin-polarised): from 37 s (bands at 164 k-points) to 4.3 min (bands at 70 k-points) on 16 vCPUs, summing to 16 min.", "BoltzTraP2, band interpolation and Boltzmann transport, 4 runs (11 atoms): from 4 s (13 bands, 70 irreducible k-points) to 10 s (14 bands, 1,214 irreducible k-points) on 4 vCPUs, summing to 23 s.", "Together these used 4.3 vCPU-hours."]}}